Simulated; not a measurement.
{"title": "SbH₃(g) → SbH₂* + H*, at neighbouring atoms of two dimers in one row (bare Ge and bare Sn) on Ge(001)-2×1", "sort": "dissociative adsorption", "process": "epitaxy on Ge from the vapour, or its doping, pretreatment or contamination", "equation": "SbH₃(g) → SbH₂* + H*", "surface": "Ge(001)-2×1: rows of dimers, eight to a cell. It is clean. The site is neighbouring atoms of two dimers in one row (Ge and Sn), which are bare. In the equation, * marks a group on the surface.", "molecules": ["stibine"], "series": [{"series": "dissociative adsorption, as the site's atoms change (reaction: SbH₃(g) → SbH₂* + H*; crystal: Ge; face: (001)-2×1; cover of the other sites: none; site: neighbouring atoms of two dimers in one row)", "what_changes": "the site's atoms", "here": "at neighbouring atoms of two dimers in one row (bare Ge and bare Sn)"}, {"series": "dissociative adsorption, as the reaction changes (crystal: Ge; face: (001)-2×1; cover of the other sites: none; at neighbouring atoms of two dimers in one row (bare Ge and bare Sn))", "what_changes": "the reaction", "here": "SbH₃(g) → SbH₂* + H*"}, {"series": "dissociative adsorption, as the site changes (reaction: SbH₃(g) → SbH₂* + H*; crystal: Ge; face: (001)-2×1; cover of the other sites: none; site's atoms: Ge and Sn)", "what_changes": "the site", "here": "at neighbouring atoms of two dimers in one row (bare Ge and bare Sn)"}], "method": {"slab": "The slab has 7 atomic layers, and was built at the bulk's r²SCAN+rVV10 lattice constants. Its lowest two layers are held, as is the underside's ending of H. The top's reconstruction and cover were chosen, and weren't tested against others. For this record DFT relaxed all but the 64 held atoms of the slab's 144 (SnGe₁₁₁H₃₂), in a periodic cell of 16.00 by 16.00 Å at 90° (2.56 nm²) that is 25 Å high.", "dft": "Plane-wave PAW DFT in our DFT code, with a cutoff of 510 eV (around which the plane waves fade out), the single k-point (0.25, 0.25), Gaussian smearing of 0.02 eV and a dipole correction. Each gas is one molecule in a box, at the same cutoff. Structures were converged on r²SCAN+rVV10's own forces, to 0.03 eV/Å unless a doubt says otherwise, by our optimiser, in which a learned potential only chooses the next point. Each energy is then a single point with a search for lower electronic states, magnetic ones included. The values in HSE06-D3(BJ), rev-vdW-DF2 and RPBE are such single points on r²SCAN+rVV10's structures, and not those methods' own minima or saddles. RPBE has no dispersion term, so can put a state that dispersion binds, as it does a large adsorbed molecule, far too high.", "search": "Paths were searched with the potential PET-MAD (PET-MAD-S 1.6, learned from r²SCAN without spin), with D3(BJ) added. From 2 choices of reacting atoms it relaxed 112 poses with the bonds half made, tried to climb from 17 of them to saddles, and drove the bonds from 10 other starts, and found 8 paths, repeats included. The choices were of these sorts: SbH₂ goes to the Ge atom and H to the Sn atom; SbH₂ goes to the Sn atom and H to the Ge atom. 2 of the lowest paths were then tried in DFT. The record gives one that runs downhill from the gas if there is one, and otherwise the lowest, preferring those without side reactions. Each saddle has a negative curvature in DFT, and was followed down on both sides. A lower path, or another reaction altogether, may exist. Any barrier between the gas and the path's start wasn't searched for in DFT.", "zero_point_terms": "They are harmonic, from the vibrations of 11 atoms at and around the reacting bonds, with all the others held. Each is for r²SCAN+rVV10's own states, and needn't suit a method whose value is between others.", "warnings": "The optimiser's points go through the program's interface for dynamics, which can warn of a trajectory's energy whenever the search jumps to an unrelated structure. A real change of electronic state at a given structure shows against its single point, and is then listed as a doubt."}, "known_errors": ["This sort of step missed our check against measurements. Against 3 measured activation energies of hydrides' and HCl's sticking on Si(001) and Ge(001), with zero-point terms added and the lowest of our mechanisms for each, r²SCAN+rVV10 was off by 0.33 eV on average (98% of their mean size), and too low in each. On the same structures the error was 0.26 eV (77%) in HSE06-D3(BJ), 0.21 eV (62%) in rev-vdW-DF2, 0.19 eV (57%) in RPBE. An apparent activation energy of sticking is only a rough measure of the saddle's energy from the gas.", "In 94 random steps of this kind, a second search with two to four times the tries found a path more than 0.1 eV lower, or one with no barrier, in 6, where barriers averaged 1.0 eV. Six slower ones hadn't ended, and neither search can find a mechanism that wasn't among its routes.", "On our structures, mostly of non-metals, VASP's single points repeated 133 of r²SCAN+rVV10's barriers to 0.008 eV on average (1% of their mean size), and 159 reaction energies to 0.012 eV (1%). A finer k-mesh moved such values by under 0.01 eV on average (under 1%), and by 0.17 eV at most.", "Energies are electronic ones, extrapolated to no smearing, with no zero-point, thermal or entropy terms and no spin–orbit coupling. They hold for this slab and coverage, and the slab's size wasn't varied for this case."], "doubts": ["Some of these results are doubtful; see the notes after them."], "reacting_bonds": {"site_and_mechanism": "SbH₂ goes to the Ge atom and H to the Sn atom", "bonds_to_form": ["Sb145–Ge11", "H146–Sn15"], "bonds_to_break": ["Sb145–H146"]}, "outcome": "One saddle was found on the path.", "values": [{"quantity": "barrier", "definition": "The energy of the saddle less that of the path's start.", "eV": {"r²SCAN+rVV10": 0.42, "HSE06-D3(BJ)": 0.53, "rev-vdW-DF2": 0.45, "RPBE": 0.49}, "agreement": "The slab's 3 methods with dispersion span 0.11 eV, or 26% of r²SCAN+rVV10's value.", "zero_point_term_to_add_eV": {"r²SCAN+rVV10": -0.08}}, {"quantity": "saddle's energy from the gas", "definition": "The energy of the saddle less that of the reactants apart. It's negative where the saddle lies below the gas's level.", "eV": {"r²SCAN+rVV10": -0.38, "HSE06-D3(BJ)": -0.48, "rev-vdW-DF2": -0.16, "RPBE": 0.34}, "agreement": "The slab's 3 methods with dispersion agree on the sign, and span 0.32 eV, or 84% of r²SCAN+rVV10's value. RPBE, without dispersion, has the opposite sign to r²SCAN+rVV10.", "zero_point_term_to_add_eV": {"r²SCAN+rVV10": -0.04}}, {"quantity": "reverse barrier", "definition": "The energy of the saddle less that of the path's end.", "eV": {"r²SCAN+rVV10": 0.95, "HSE06-D3(BJ)": 0.97, "rev-vdW-DF2": 0.85, "RPBE": 0.87}, "agreement": "The slab's 3 methods with dispersion span 0.12 eV, or 13% of r²SCAN+rVV10's value.", "zero_point_term_to_add_eV": {"r²SCAN+rVV10": -0.07}}, {"quantity": "adsorption energy", "definition": "The energy of the path's start less that of the reactants apart. It's negative where the gas binds. In that state Ge11–Sb145 formed already, though none of the step's bonds has parted. Only places near the reacting sites were searched.", "eV": {"r²SCAN+rVV10": -0.8, "HSE06-D3(BJ)": -1.01, "rev-vdW-DF2": -0.61, "RPBE": -0.15}, "agreement": "The slab's 3 methods with dispersion agree on the sign, and span 0.40 eV, or 50% of r²SCAN+rVV10's value. RPBE, without dispersion, has the same sign as r²SCAN+rVV10.", "zero_point_term_to_add_eV": {"r²SCAN+rVV10": 0.04}}, {"quantity": "reaction energy", "definition": "The energy of the path's end less that of the reactants apart. It's negative where the step releases energy. The product is the minimum in which this path ends, and may not be the lowest.", "eV": {"r²SCAN+rVV10": -1.33, "HSE06-D3(BJ)": -1.45, "rev-vdW-DF2": -1.01, "RPBE": -0.53}, "agreement": "The slab's 3 methods with dispersion agree on the sign, and span 0.44 eV, or 33% of r²SCAN+rVV10's value. RPBE, without dispersion, has the same sign as r²SCAN+rVV10.", "zero_point_term_to_add_eV": {"r²SCAN+rVV10": 0.03}}, {"quantity": "reaction energy to the lowest product found", "definition": "The same equation's energy, to the lowest product of a separate search over sites and conformers, which a learned potential proposed and DFT relaxed. No path to that product was calculated. This case's series take this value. Its route or site, before it relaxed: SbH₂ goes to the Sn atom and H to the Ge atom. In it Ge11 is bonded to H146, Ge27, Ge23 and Ge12; Sn15 is bonded to Ge31, Ge27, Ge16 and Sb145; Sb145 is bonded to H147, H148, Ge14 and Sn15; H146 is bonded to Ge11.", "eV": {"r²SCAN+rVV10": -1.58, "HSE06-D3(BJ)": -1.67, "rev-vdW-DF2": -1.27, "RPBE": -0.7}, "agreement": "The slab's 3 methods with dispersion agree on the sign, and span 0.40 eV, or 25% of r²SCAN+rVV10's value. RPBE, without dispersion, has the same sign as r²SCAN+rVV10."}], "rate_constants": {"about": "log₁₀ of rates in s⁻¹ over one saddle at one site, by harmonic transition-state theory. Each takes its method's energies, and r²SCAN+rVV10's quantum vibrations of the atoms that the zero-point terms cover, with those under 50 cm⁻¹ raised to that. The spread is that of the methods with dispersion. It isn't the whole error, since tunnelling, other paths, anharmonic motion and the other atoms' entropy are left out. None is given where a barrier is too low for the theory, or from a molecule that the method binds by under 3kT. They haven't been checked against measurements, and aren't rates of growth or etching.", "tables": [{"of": "From the gas over the saddle. It's for a free site and an ideal gas at 1 Torr, and holds while adsorbed molecules mostly desorb again. None is given where they would mostly fill the site.", "rates": [{"celsius": 300, "log10_per_second": {"r²SCAN+rVV10": null, "HSE06-D3(BJ)": null, "rev-vdW-DF2": 3.2, "RPBE": -1.2}}, {"celsius": 400, "log10_per_second": {"r²SCAN+rVV10": null, "HSE06-D3(BJ)": null, "rev-vdW-DF2": 3.0, "RPBE": -0.7}}, {"celsius": 500, "log10_per_second": {"r²SCAN+rVV10": 4.4, "HSE06-D3(BJ)": null, "rev-vdW-DF2": 2.9, "RPBE": -0.3}}]}, {"of": "From the path's start over the saddle. The molecule can desorb instead, so this doesn't rank gases by how readily they react.", "rates": [{"celsius": 300, "log10_per_second": {"r²SCAN+rVV10": 8.8, "HSE06-D3(BJ)": 7.9, "rev-vdW-DF2": 8.6, "RPBE": null}, "spread_in_decades": 0.9}, {"celsius": 400, "log10_per_second": {"r²SCAN+rVV10": 9.3, "HSE06-D3(BJ)": 8.5, "rev-vdW-DF2": 9.1, "RPBE": null}, "spread_in_decades": 0.8}, {"celsius": 500, "log10_per_second": {"r²SCAN+rVV10": 9.6, "HSE06-D3(BJ)": 8.9, "rev-vdW-DF2": 9.5, "RPBE": null}, "spread_in_decades": 0.7}]}, {"of": "Backwards from the path's end over the saddle.", "rates": [{"celsius": 300, "log10_per_second": {"r²SCAN+rVV10": 4.8, "HSE06-D3(BJ)": 4.6, "rev-vdW-DF2": 5.7, "RPBE": 5.5}, "spread_in_decades": 1.1}, {"celsius": 400, "log10_per_second": {"r²SCAN+rVV10": 6.0, "HSE06-D3(BJ)": 5.8, "rev-vdW-DF2": 6.8, "RPBE": 6.6}, "spread_in_decades": 1.0}, {"celsius": 500, "log10_per_second": {"r²SCAN+rVV10": 6.9, "HSE06-D3(BJ)": 6.7, "rev-vdW-DF2": 7.5, "RPBE": 7.4}, "spread_in_decades": 0.8}]}]}, "states": {"about": "All of these are r²SCAN+rVV10's, unless a key names another method. An atom's number is its place in the cell, and a bonded neighbour is any atom within about 1.3 times the sum of the covalent radii, which at a saddle can be a mere contact. Energies count from the surface before the step, with any arriving gas far away. An imaginary wavenumber is from DFT's curvature along a direction that the optimiser's model gave, so its size is a lower limit. Stiff vibrations are the harmonic ones above 1300 cm⁻¹, of the atoms around the reacting bonds alone. Bader's charges are left out where their basins were doubtful, and on a slab with covalent bonds between like atoms, where their signs can mislead. Löwdin's are on another scale, and are too positive by the electrons that their orbitals miss, as their mean shows. A slab's gap and edges are those of the whole thin slab at its k-points, surface states and underside included, so they aren't the material's own. Those points omit Γ, so they can overstate even the slab's gap, and serve only to compare states. Where a molecule has no bound empty level, its LUMO is a state of its box. The dipole is the whole cell's, and is positive where its positive end is on top.", "in_order": [{"state": "the surface before the step", "is": "a minimum", "bonded_neighbours_Å": {"Ge11": "Ge23 2.43, Ge27 2.43, Ge12 2.53", "Sn15": "Ge31 2.72, Ge27 2.72, Ge16 2.75"}, "loewdin_charges_e": {"Ge11": 0.2, "Sn15": 0.09, "mean of all atoms": 0.03}, "gap_eV": {"r²SCAN+rVV10": 0.73, "HSE06-D3(BJ)": 1.08}, "band_edges_from_the_vacuum_eV": {"r²SCAN+rVV10": {"highest_filled": -5.12, "lowest_empty": -4.38}, "HSE06-D3(BJ)": {"highest_filled": -5.21, "lowest_empty": -4.13}}, "dipole_e_Å": -0.07}, {"state": "the arriving gas", "is": "a molecule of SbH₃", "lengths_Å": {"Sb145–H146": 1.71}, "stiff_vibrations_per_cm": [1952, 1958, 1958], "bonded_neighbours_Å": {"Sb145": "H148 1.71, H147 1.71, H146 1.71", "H146": "Sb145 1.71"}, "loewdin_charges_e": {"Sb145": 0.31, "H146": -0.06, "mean of all atoms": 0.04}, "homo_lumo_gap_eV": {"r²SCAN+rVV10": 6.06, "HSE06-D3(BJ)": 6.45}}, {"state": "the path's start", "is": "a minimum", "energy_eV": -0.8, "lengths_Å": {"Sb145–Ge11": 2.7, "H146–Sn15": 3.77, "Sb145–H146": 1.69}, "stiff_vibrations_per_cm": [1946, 1999, 2009], "bonded_neighbours_Å": {"Ge11": "Ge23 2.46, Ge27 2.47, Ge12 2.59, Sb145 2.70", "Sn15": "Ge31 2.71, Ge27 2.71, Ge16 2.74", "Sb145": "H147 1.69, H146 1.69, H148 1.70, Ge11 2.70", "H146": "Sb145 1.69"}, "loewdin_charges_e": {"Ge11": 0.0, "Sn15": 0.03, "Sb145": 0.68, "H146": -0.03, "mean of all atoms": 0.03}, "gap_eV": {"r²SCAN+rVV10": 0.74, "HSE06-D3(BJ)": 1.09}, "dipole_e_Å": 0.34}, {"state": "the saddle", "is": "a saddle", "energy_eV": -0.38, "lengths_Å": {"Sb145–Ge11": 2.64, "H146–Sn15": 2.05, "Sb145–H146": 1.98}, "angles_deg": {"H146–Sb145–Ge11": 96, "Sb145–H146–Sn15": 140}, "imaginary_wavenumber_per_cm": 597, "stiff_vibrations_per_cm": [1904, 1934], "bonded_neighbours_Å": {"Ge11": "Ge23 2.46, Ge27 2.47, Ge12 2.59, Sb145 2.64", "Sn15": "H146 2.05, Ge31 2.68, Ge27 2.69, Ge16 2.71", "Sb145": "H148 1.70, H147 1.70, H146 1.98, Ge11 2.64", "H146": "Sb145 1.98, Sn15 2.05"}, "loewdin_charges_e": {"Ge11": -0.03, "Sn15": 0.11, "Sb145": 0.49, "H146": -0.02, "mean of all atoms": 0.03}, "gap_eV": {"r²SCAN+rVV10": 0.73, "HSE06-D3(BJ)": 1.07}, "dipole_e_Å": 0.2}, {"state": "the path's end", "is": "a minimum", "energy_eV": -1.33, "lengths_Å": {"Sb145–Ge11": 2.65, "H146–Sn15": 1.72, "Sb145–H146": 4.01}, "stiff_vibrations_per_cm": [1854, 1863, 1924], "bonded_neighbours_Å": {"Ge11": "Ge27 2.44, Ge23 2.45, Ge12 2.59, Sb145 2.65", "Sn15": "H146 1.72, Ge31 2.61, Ge27 2.62, Ge16 2.68", "Sb145": "H147 1.71, H148 1.72, Ge11 2.65", "H146": "Sn15 1.72"}, "loewdin_charges_e": {"Ge11": -0.02, "Sn15": 0.33, "Sb145": 0.24, "H146": -0.07, "mean of all atoms": 0.03}, "gap_eV": {"r²SCAN+rVV10": 0.74, "HSE06-D3(BJ)": 1.08}, "dipole_e_Å": -0.09}]}, "structures": {"about": "Positions in Å of the reacting groups and the atoms that hold them, with the vacuum along +z. The slab is periodic in its plane, so two bonded atoms may be printed a cell apart. The minima and saddles are r²SCAN+rVV10's.", "the path's start": "Ge11 8.89 7.97 15.06; Ge12 11.38 8.00 15.78; Sn15 8.56 12.02 15.98; Ge16 11.10 12.00 14.97; Ge23 8.11 5.86 14.06; Ge27 8.08 10.10 14.11; Ge31 8.07 13.94 14.12; Sb145 7.52 7.86 17.39; H146 7.30 9.30 18.27; H147 8.02 6.87 18.66; H148 5.89 7.40 17.27", "the saddle": "Ge11 8.85 7.97 15.19; Ge12 11.37 8.01 15.78; Sn15 8.61 12.00 15.78; Ge16 11.18 11.99 14.94; Ge23 8.09 5.89 14.13; Ge27 8.11 10.02 14.03; Ge31 8.04 14.01 14.10; Sb145 7.66 8.73 17.42; H146 8.04 10.67 17.22; H147 7.86 7.76 18.81; H148 5.98 8.53 17.19", "the path's end": "Ge11 8.80 7.93 15.38; Ge12 11.35 7.99 15.79; Sn15 8.68 12.01 15.47; Ge16 11.31 12.00 14.94; Ge23 8.12 5.93 14.13; Ge27 8.06 9.87 14.09; Ge31 8.04 14.10 14.04; Sb145 7.56 8.19 17.71; H146 8.30 12.10 17.14; H147 7.66 6.51 18.04; H148 6.02 7.99 16.96"}, "notes_on_the_results": {"doubts": ["One of the potential's lowest adsorbed complexes reacted as DFT relaxed it, by this step or another, so there may be a way with no barrier, or a deeper well before the saddle."]}, "run_times": ["relaxations with the learned potential PET-MAD and D3(BJ) (144 atoms): 47 s on 8 vCPUs (AMD EPYC).", "r²SCAN+rVV10 relaxation in our DFT code, with the learned potential PET-MAD choosing the steps, 12 runs (144 to 150 atoms): 139 to 2,334 s each on 16 vCPUs (AMD EPYC, Intel Xeon).", "r²SCAN+rVV10 single point in our DFT code, with a search for lower electronic states, 14 runs (144 to 148 atoms): 211 to 1,463 s each on 16 vCPUs (AMD EPYC, AMD EPYC 9755, Intel Xeon, Intel Xeon 6975P-C).", "search for the step's paths with the learned potential PET-MAD and D3(BJ) (148 atoms): 3,115 s on 16 vCPUs (Intel Xeon).", "r²SCAN+rVV10 relaxation of a molecule in our DFT code, with the learned potential PET-MAD choosing the steps (4 atoms): 17 s on 8 vCPUs (AMD EPYC).", "r²SCAN+rVV10 single point of a molecule in our DFT code, with a search for lower electronic states (4 atoms): 16 s on 8 vCPUs (AMD EPYC).", "r²SCAN+rVV10 search for saddles and their ends in our DFT code, with the learned potential PET-MAD choosing the steps (148 atoms): 1,689 s on 16 vCPUs (AMD EPYC).", "search for the lowest product with the learned potential PET-MAD and D3(BJ) (148 atoms): 429 s on 16 vCPUs (AMD EPYC).", "a run of our DFT code that needed more memory (151 atoms): 420 s on 16 vCPUs (AMD EPYC).", "r²SCAN+rVV10 relaxation in our DFT code, with the learned potential PET-MAD choosing the steps (151 atoms): 789 s on 32 vCPUs (AMD EPYC).", "rev-vdW-DF2 single point in our DFT code, with a search for lower electronic states, 2 runs (144 to 148 atoms): 206 to 220 s each on 16 vCPUs (AMD EPYC, Intel Xeon 6975P-C).", "RPBE single point in our DFT code, with a search for lower electronic states, 2 runs (144 to 148 atoms): 198 to 339 s each on 16 vCPUs (AMD EPYC, AMD EPYC 9755).", "HSE06-D3(BJ) single point in our DFT code, with a search for lower electronic states (148 atoms): 39 s on one H100.", "rev-vdW-DF2 single point of a molecule in our DFT code, with a search for lower electronic states (4 atoms): 13 s on 8 vCPUs (AMD EPYC).", "RPBE single point of a molecule in our DFT code, with a search for lower electronic states (4 atoms): 8 s on 8 vCPUs (AMD EPYC).", "HSE06-D3(BJ) single point of a molecule in our DFT code, with a search for lower electronic states (4 atoms): 15 s on 8 vCPUs (AMD EPYC).", "HSE06-D3(BJ) single point in our DFT code, with a search for lower electronic states (144 atoms): 35 s on one H200.", "rev-vdW-DF2 single points on 3 structures in our DFT code, with a search for lower electronic states (148 atoms): 653 s on 16 vCPUs (AMD EPYC).", "RPBE single points on 3 structures in our DFT code, with a search for lower electronic states (148 atoms): 416 s on 16 vCPUs (AMD EPYC).", "HSE06-D3(BJ) single points on 3 structures in our DFT code, with a search for lower electronic states (148 atoms): 121 s on one H100.", "r²SCAN+rVV10 force constants by finite differences in our DFT code, 4 runs (144 to 148 atoms): 1,652 to 5,186 s each on 16 vCPUs (AMD EPYC, Intel Xeon).", "r²SCAN+rVV10 force constants by finite differences in our DFT code (4 atoms): 52 s on 8 vCPUs (AMD EPYC)."]}